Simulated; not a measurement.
{"fragment": "chd", "formula": "C6H8", "abbreviations": {"chd": "1,3-cyclohexadiene, C6H8"}, "face": "Rh(100)", "about": "Part of a network of reactions for the thermal atomic layer deposition of Rh on itself. The slab was cut from the crystal at rev-vdW-DF2's lattice (a = 3.811 Å), and is 7.6 Å thick, with its lowest 60% of atoms held. In rev-vdW-DF2 its surface energy is 14% above that of the lowest face that was tried, (111). In rev-vdW-DF2's tests of this slab with Cl, CO and an adatom, a finer k-mesh than the energies' moved an energy of adsorption by up to 0.01 eV (0.6%), a wider cell (where the site was the same) by 0.007 eV (0.4%), and more held layers by 0.02 eV (1.1%), where the percentages are of those energies' mean size.", "method": "Plane-wave PAW DFT. rev-vdW-DF2 made the structures and vibrations, from starts that learned potentials proposed, and r²SCAN+rVV10, optB88-vdW and RPBE are single points on those structures. optB88-vdW is close kin to rev-vdW-DF2, so their agreement shows little, and RPBE has no dispersion, so it binds large fragments too weakly. A star marks what is adsorbed. Each fragment is alone in its cell on a clean face, where a film that grows is crowded and rough. Energies are electronic, with no zero-point energy unless they say so. The slab is Rh80, with its lowest 48 atoms held, in a cell of 1.16 nm² by 25 Å, with a dipole correction. Its k-mesh is 2×2 shifted for structures and 3×3 for energies, which are extrapolated from a Gaussian smearing of 0.2 eV. Each energy had a search for lower electronic states. rev-vdW-DF2's also tested for a magnet, and the other methods have spin only where it found one. Free molecules and solids were relaxed in rev-vdW-DF2 too, in cells and meshes of their own, and each method has one cutoff for them and the slab. Atoms count as bonded within 1.22 times the sum of their covalent radii plus 0.1 Å, and hollows of different stacking aren't told apart. Wavenumbers are with the slab held still, so by the reduced mass the stretch of a bond to one of its atoms is too low, by up to about half where that atom is much the lighter.", "search": "The learned potential PET-MAD relaxed 112 starts, which were made by docking it at random sites. It then tried 96 changes to the lowest. Another learned potential relaxed 144 more starts. DFT relaxed 5 of the proposed structures.", "known_errors": ["Against 9 binding energies of H, O and small molecules on Ru, Rh and Ir, derived from measurements, the mean absolute error was 0.33 eV (29% of the mean size) in rev-vdW-DF2, 0.49 (43%) in r²SCAN+rVV10, 0.33 (29%) in optB88-vdW and 0.29 (25%) in RPBE. In rev-vdW-DF2, all of them were too strong. RPBE's error is mostly that of NH₃ and two alkanes, which it binds too weakly or not at all. In rev-vdW-DF2, 7 differences between them of over 0.2 eV (0.61 on average) were 25% off, and 100% had the right sign. So rev-vdW-DF2 missed our pass mark (0.2 eV and 25%, with differences under 50% off and 85% right in sign). Trends between faces are barely tested. No measured case had a halogen, a precursor or a large ligand, or was on Mo or a compound.", "A random 75 early fragments were searched again, about three times as hard and from another seed. In rev-vdW-DF2 that found a state over 0.1 eV lower (3% of a mean formation energy) in 6 of them, by at most 0.8 eV. The larger ones among them had had about 50 to 65 starts on PET-MAD, where later ones have 112."], "first_starts_that_became_something_else_on_PET-MAD": {"cyclo[CCHCH2CH2CHCH]* + H*": 17, "cyclo[CH2CHCHCHCHCH]* + H*": 4, "cyclo[CCH2CH2CHCHCH]* + H*": 2, "cyclo[CH(CH)CH2CH2CHCH]*": 1}, "adsorption_energy_eV": {"reaction": "chd(g) → chd*", "rev-vdW-DF2": -2.68, "r²SCAN+rVV10": -3.12, "optB88-vdW": -2.59, "RPBE": -1.02, "range": "2.10 eV, 89% of their mean size (0.53 eV without RPBE)", "signs": "agree"}, "formation_energy_eV": {"reaction": "6 CH4(g) → chd* + 8 H2(g)", "rev-vdW-DF2": 3.87, "r²SCAN+rVV10": 4.28, "optB88-vdW": 3.92, "RPBE": 6.25, "range": "2.38 eV, 52% of their mean size (0.41 eV without RPBE)", "signs": "agree"}, "desorption": {"about": "Whole, by detailed balance with an ideal gas, assuming that every collision sticks with no barrier, on 15 sites a nm². It may react sooner. The adsorbate's atoms vibrate harmonically on a rigid slab, with imaginary modes and those under 50 cm⁻¹ raised to that, which understates the entropy of what is loosely bound.", "°C": [200, 300, 400], "rev-vdW-DF2_zero_point_change_on_adsorbing_eV": -0.03, "free_energy_of_adsorption_at_10_Pa_eV": {"rev-vdW-DF2": [-1.35, -1.06, -0.78], "r²SCAN+rVV10": [-1.79, -1.5, -1.22], "optB88-vdW": [-1.25, -0.97, -0.69], "RPBE": [0.32, 0.6, 0.88]}, "log10_rate_constant_per_s": {"rev-vdW-DF2": [-10.4, -5.4, -2.0], "r²SCAN+rVV10": [-15.1, -9.3, -5.3], "optB88-vdW": [-9.4, -4.6, -1.3], "RPBE": [7.3, 9.2, 10.5], "range": [22.4, 18.5, 15.8], "range_without_RPBE": [5.7, 4.7, 4.0]}}, "in_rev-vdW-DF2": {"bonded": "C to 1 Rh (×4); H to 1 Rh", "bonds_to_the_slab_Å": {"C1–Rh(s)": [2.18], "C3–Rh(s)": [2.29], "C5–Rh(s)": [2.14], "H9–Rh(s)": [1.89], "C13–Rh(s)": [2.13]}, "own_bonds_Å": {"C1–C3": 1.43, "C3–C5": 1.45, "C5–C7": 1.52, "C7–H9": 1.15, "C7–C10": 1.53, "C1–C13": 1.47, "C10–C13": 1.52}, "bader_charge_e": -0.11, "bader_charges_e": {"C1": -0.09, "C3": -0.09, "C5": -0.09, "C7": 0.01, "C10": 0.05, "C13": -0.08}, "work_function_eV": {"clean": 5.37, "with_it": 4.49}, "d_band_centre_of_the_bonded_atoms_when_clean_eV": -1.69, "largest_move_of_a_slab_atom_Å": 0.1, "wavenumbers_cm-1": "69 90 99 204 274 326 372 444 513 521 558 716 757 777 814 850 886 889 909 964 990 1042 1062 1084 1132 1184 1220 1288 1301 1334 1360 1396 1418 1447 2305 2863 2925 2957 2979 2993 3009 3056", "poses_and_their_eV_above_it_on_the_structures_mesh": [["C to 1 Rh (×4); H to 1 Rh", 0.0], ["C to 1 Rh (×3); C to 2 Rh", 0.05], ["C to 2 Rh; C to 1 Rh (×3)", 0.05], ["C to 1 Rh (×4)", 0.16]], "structure_Å": "C1 0.00 0.00 2.12; H2 0.40 0.97 2.43; C3 0.87 -1.14 2.16; H4 1.92 -0.99 2.44; C5 0.36 -2.50 2.17; H6 1.06 -3.23 2.59; C7 -1.08 -2.70 2.58; H8 -1.11 -3.42 3.42; H9 -1.70 -3.33 1.83; C10 -1.86 -1.43 2.95; H11 -1.65 -1.20 4.01; H12 -2.94 -1.62 2.87; C13 -1.45 -0.20 2.15; H14 -2.00 0.70 2.48; Rh(s) 0.78 -0.15 0.09; Rh(s) 0.75 -2.86 0.09; Rh(s) -1.95 -2.88 0.01; Rh(s) -1.92 -0.17 0.08"}, "run_times": ["a search for a fragment's poses with the learned potential PET-MAD (94 atoms): 1,141 s on 16 vCPUs (Intel Xeon).", "relaxations with a learned potential, and not DFT (94 atoms): 19 s on one shared H100.", "rev-vdW-DF2 relaxation of a slab, 6 runs (80 to 94 atoms): 67 to 254 s each on 16 vCPUs (AMD EPYC, Intel Xeon).", "rev-vdW-DF2 single point on a slab, with a search for lower electronic states, 4 runs (80 to 94 atoms): 36 to 509 s each on 16 vCPUs (AMD EPYC).", "r²SCAN+rVV10 single point on a slab, with a search for lower electronic states, 2 runs (80 to 94 atoms): 157 to 417 s each on 16 vCPUs (AMD EPYC, Intel Xeon).", "optB88-vdW single point on a slab, with a search for lower electronic states, 2 runs (80 to 94 atoms): 71 to 129 s each on 16 vCPUs (AMD EPYC, Intel Xeon).", "RPBE single point on a slab, with a search for lower electronic states, 2 runs (80 to 94 atoms): 57 to 153 s each on 16 vCPUs (AMD EPYC, Intel Xeon).", "rev-vdW-DF2 force constants of an adsorbate by finite differences in the DFT code, 3 runs (94 atoms): 721 to 1,333 s each on 16 vCPUs (AMD EPYC, Intel Xeon)."]}